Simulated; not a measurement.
{"formula": "In3Se4", "space_group": "C2/m", "property": "relaxed structure and formation energy", "method": {"name": "r²SCAN+rVV10", "program": "dft"}, "notes": ["A learned potential took the relaxation's first steps, and DFT finished it. No distortion of lower symmetry was looked for, except any that an order of spins or orbitals brings, so the crystal may be unstable against one.", "The hull is built from a list of measured and predicted phases of these elements, in the same method. Most of those were relaxed by a learned potential and then loosely by DFT, which in a few left the potential's cell as it was.", "The states at the Fermi level are averaged over about 0.1 eV.", "A label such as In1 counts that element's sites, in the structure's order.", "The formation energy is relative to fcc In and trigonal Se."], "caution": "Some of these results are doubtful; see the notes after them.", "structure": {"cell": {"a": 14.485, "b": 3.972, "c": 6.841, "beta": 113.22}, "sites": [["In", "2a", 0, 0, 0], ["In", "4i", 0.2698, 0, 0.289], ["Se", "4i", 0.1241, 0, 0.4575], ["Se", "4i", 0.3609, 0, 0.0048]], "relaxed_in": "r²SCAN+rVV10", "before_relaxation": {"source": "a calculated one from the Alexandria database", "space_group": "C2/m", "cell": {"a": 14.664, "b": 4.04, "c": 6.955, "beta": 112.32}, "sites": [["In", "2a", 0, 0, 0], ["In", "4i", 0.2705, 0, 0.2905], ["Se", "4i", 0.126, 0, 0.4586], ["Se", "4i", 0.3587, 0, 0.0008]]}}, "values": {"formation_energy_eV_per_atom": -0.618, "energy_above_hull_meV_per_atom": 50, "cohesive_energy_eV_per_atom": 3.3, "band_gap_eV": 0.0, "states_at_fermi_level_per_eV_per_atom": 0.17, "unenhanced_sommerfeld_coefficient_mJ_per_K2_per_mol_of_atoms": 0.39, "density_g_per_cm3": 6.06, "volume_Å3_per_atom": 25.83, "magnetic_order": "none", "dimensions_of_bonding": 3, "is_polar": false, "nearest_neighbours_Å": {"In–Se": 2.69}, "neighbours": {"In1": "6 Se (4 at 2.84 and 2 at 2.93 Å) [InSe₆ octahedron, angles 83 to 97°]", "In2": "6 Se at 2.69 to 2.93 Å [InSe₆ octahedron, angles 83 to 98°]", "Se1": "4 In (2 at 2.69, 1 at 2.78 and 1 at 2.93 Å)", "Se2": "5 In (1 at 2.75, 2 at 2.84 and 2 at 2.93 Å)"}, "shortest_distances_of_other_pairs_Å": {"In–In": 3.62}, "lowest_mixture_of_other_formulas": [{"formula": "In2Se3", "space_group": "I4_1/amd", "share_of_atoms": 0.714, "formation_energy_eV_per_atom": -0.674, "structure_is_by_analogy": true}, {"formula": "InSe", "space_group": "R3m", "share_of_atoms": 0.286, "formation_energy_eV_per_atom": -0.654, "structure_is_from": "the Materials Project"}], "energy_above_that_mixture_meV_per_atom": 50}, "measured": ["Measured on In3Se4 (phase not stated): optical gap 0.55 eV (approximate, self-doped n-type)."], "notes_on_the_results": {"notes": ["Through its 6 Se, In1 shares faces with 2 In, edges with 2 In, and corners with 12 In (In–Se–In 123 to 137°). Through its 6 Se, In2 shares a face with 1 In, edges with 6 In, and corners with 6 In (In–Se–In 123 to 137°).", "Another structure of this formula, one from Alexandria in space group R-3m, lies 38 meV per atom below the crystal. That structure has a formation energy of −0.657 eV per atom and 25.2 Å³ per atom, and is listed with 7 atoms in its primitive cell. On its own mesh of k-points, that structure's gap is zero in r²SCAN+rVV10.", "No moments survive from a start with parallel spins."], "on_the_method": {"known_error": "On compounds with a large volume per atom in our tests, it missed measured formation enthalpies by 0.06 eV per atom and volumes by 1.7% on average. Its competing phases and elements may have used any of our builds. Put on one zero, their energies agreed within 0.13 meV per atom in nine of ten, but about one magnetic run in fifty ended in another state."}}, "run_times": {"relaxation_and_ground_state": ["The learned potential PET-MAD, first guess at the structure, which DFT may not use (7 atoms): 14 s on 4 vCPUs (AMD EPYC).", "r²SCAN+rVV10 single point, 2 runs (7 atoms): 10 s (200 k-points, light settings) and 12 s (60 k-points, spin-polarised) on 4 vCPUs (AMD EPYC).", "r²SCAN+rVV10 single point, 2 runs (7 atoms): 6 s (200 k-points, spin-polarised, light settings) and 9 s (512 k-points) on 16 vCPUs (AMD EPYC).", "r²SCAN+rVV10 relaxation, 2 runs (7 atoms): 12 s (243 k-points, 7 steps) and 15 s (512 k-points, 4 steps) on 16 vCPUs (AMD EPYC).", "r²SCAN+rVV10 single point with band energies (7 atoms, 288 k-points, bands at 372 k-points): 15 s on 16 vCPUs (AMD EPYC).", "Together these used 18 vCPU-minutes."]}}